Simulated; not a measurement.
{"material": "amorphous SiO₂/largely crystalline HfO₂ with an oxide layer of Po", "family": "dipole layers between amorphous silica and largely crystalline hafnia", "design": {"dopant": "Po", "codopant": null, "share": 50}, "added_cations_1e14_per_cm2": {"Po": 7.26}, "method": "Learned potentials made this structure. NEP89 quenched the two films, and PET-MAD relaxed them, and then, with every mass set to 25 u, melted the middle of the stack at 5000 K, held it at 3200 K for 4.5 ps, cooled it to 1400 K in 9 ps and then to 100 K, and relaxed it. r²SCAN at 500 eV (PAW, Γ point, dipole correction) then relaxed it for up to 12 steps, towards 0.12 eV/Å. Atoms tagged 0 stayed where the potentials put them, and those tagged 2 moved as one body. The undoped stacks' and crystalline oxides' values were calculated beforehand in the DFT code, with the same PAW files. A threshold shift is the vacuum step of a blank, which is the same stack with a layer of HfO₂, less this stack's.", "check_against_measurements": "This method missed its check: for six elements, differences between mean shifts were 0.32 V off, where 0.25 was allowed and predicting no change gives 0.44. That supports a large change's direction, and not its size. The other quantities are unchecked. No measured shift was compared for Po.", "limits": "There is no silicon channel, gate metal or fixed charge, and the layer was put at the interface by hand. The potentials have no explicit long-range electrostatics. PET-MAD's energies favour large dipoles more than r²SCAN's do, so it probably exaggerates differences between layers. The slab's free faces can set its gap. The melt's height is fixed by an assumed volume for each oxide, which the added thickness mostly repeats.", "note": "This is one small glass. Its step scatters from glass to glass by 0.6 to 1.2 V, depending on the layer, so only the mean of many is a prediction. A state's shares are as the DFT code divides it among the atoms, and another division would give other shares.", "zero_of_the_shifts": "The blank only adds HfO₂ to HfO₂, which should shift nothing, yet its vacuum step lies 0.26 ± 0.05 V from that of the stack with no layer, for an unknown cause. So the zero of these shifts is unsure by about that much, and those from the blank were mostly more negative than the measured ones.", "threshold_shift_of_all_cells_V": {"mean": -0.785, "standard_error": 0.059, "cells": 126, "mean_from_the_stack_with_no_layer": -0.517}, "r2SCAN": {"vacuum_step_hafnia_less_silica_eV": -1.358, "slab_gap_eV": 3.212, "highest_filled_state_shares": {"O": 0.87, "Si": 0.01, "Hf": 0.03, "Po": 0.09}, "lowest_empty_state_shares": {"O": 0.48, "Si": 0.02, "Hf": 0.02, "Po": 0.47}, "threshold_shift_V": -0.645, "largest_force_left_eV_per_angstrom": 0.104, "dopants": {"Po": {"effective_coordination_number": 3.98, "oxygen_bond_angstrom": 2.108, "share_of_its_oxygens_on_Si": 0.5, "share_of_its_oxygens_on_Hf": 0.39}}, "Si_O_Si_bridges": 40, "oxygens_on_one_Si": 16, "O_O_bonds": 0}, "structure_from_the_learned_potentials": {"cell_angstrom": [10.5, 10.5, 30.0], "elements": "O O Si O Si Si Si O O O O Si O O O O O O O Si O Si O Si O Si Si O O Si O Si O O O O O Si O O Si O Si Si O O Si O O O O Si Si O O O Si O Si O O O O O O O O Si O Si Si O Hf O O Hf O Hf O O Hf O Hf O O O O O Hf Hf O O Hf O O O O Hf O O Hf O O O O O O O Hf Hf O O O O Hf O Hf O Hf Hf O O Hf Hf Hf O O Hf O O Hf O Hf O O O O Hf O Hf O O O O O O O O Po O Po O Po O Po O Po O O Po O Po Po O O O O O", "tags": "011100011011011010010101011011011011110001000101111110110001100010011101221111111222212112211211212112111122122121222221122211212222211122112121111111111111111111111111", "positions_angstrom": [[1.367, 3.552, 9.088], [10.196, 2.732, 11.08], [6.741, 5.071, 9.687], [5.58, 2.065, 11.94], [2.68, 0.043, 7.293], [1.785, 3.06, 7.592], [7.221, 2.867, 5.977], [4.009, 8.156, 10.723], [9.034, 9.397, 11.007], [1.906, 1.447, 7.525], [3.77, 2.938, 13.382], [4.305, 7.325, 16.475], [5.672, 4.278, 8.68], [8.384, 6.983, 21.328], [6.5, 8.949, 11.31], [3.459, 10.0, 8.639], [2.942, 8.251, 16.594], [0.466, 3.497, 6.667], [2.461, 7.602, 8.619], [6.564, 3.986, 17.18], [6.526, 1.433, 5.576], [2.741, 4.132, 13.127], [8.234, 2.994, 7.329], [7.583, 9.966, 10.606], [9.153, 5.465, 6.599], [5.468, 7.684, 11.343], [9.356, 10.218, 14.182], [6.089, 9.77, 6.81], [7.88, 2.816, 12.9], [3.689, 6.838, 13.567], [8.081, 5.749, 8.918], [0.114, 9.12, 10.947], [1.229, 9.992, 11.705], [5.876, 3.805, 6.19], [1.394, 1.553, 13.323], [2.161, 1.71, 10.743], [6.075, 6.306, 10.611], [2.083, 0.781, 12.086], [10.291, 7.312, 7.912], [7.688, 7.738, 7.387], [4.943, 3.433, 7.501], [1.184, 8.168, 19.08], [8.811, 6.591, 7.72], [9.366, 3.856, 6.447], [3.839, 0.305, 6.145], [7.649, 2.779, 16.822], [5.399, 0.698, 6.542], [3.597, 0.42, 12.532], [1.732, 4.02, 11.849], [2.28, 7.686, 13.592], [0.018, 9.067, 14.15], [1.24, 3.034, 10.627], [7.084, 2.461, 11.53], [5.242, 8.067, 8.6], [2.084, 4.341, 14.608], [7.181, 3.831, 10.642], [3.756, 8.474, 9.171], [8.5, 3.417, 5.057], [6.584, 8.789, 7.977], [3.15, 1.291, 19.268], [8.96, 7.327, 16.122], [1.533, 9.385, 6.997], [3.312, 3.668, 7.29], [7.314, 9.8, 9.026], [7.837, 9.648, 14.44], [0.505, 9.265, 9.389], [5.182, 1.82, 7.732], [0.645, 7.718, 13.365], [7.553, 1.066, 10.828], [4.599, 1.579, 13.11], [1.046, 8.33, 8.175], [0.297, 7.719, 11.768], [8.432, 9.658, 23.408], [4.934, 0.593, 24.935], [4.461, 6.274, 17.694], [1.648, 10.377, 19.428], [1.489, 9.147, 21.278], [4.827, 5.507, 19.63], [6.571, 9.292, 19.278], [9.276, 1.91, 18.896], [10.198, 2.626, 20.741], [10.18, 5.526, 23.127], [1.428, 4.406, 23.412], [3.182, 0.27, 23.124], [3.181, 5.517, 23.117], [8.407, 4.136, 21.089], [10.182, 0.275, 23.116], [6.7, 6.529, 19.383], [1.455, 5.223, 19.384], [6.682, 6.993, 24.509], [1.43, 0.592, 24.937], [3.536, 5.48, 12.734], [4.916, 0.252, 19.516], [1.428, 3.034, 24.886], [3.32, 4.049, 19.155], [8.342, 9.451, 21.239], [4.927, 3.035, 24.89], [8.533, 5.681, 19.765], [3.18, 2.991, 22.93], [5.172, 1.006, 14.508], [6.645, 2.78, 20.73], [8.429, 5.845, 24.943], [9.522, 4.248, 15.308], [1.44, 4.052, 21.27], [10.488, 6.175, 20.312], [4.847, 0.392, 17.357], [10.181, 8.248, 22.93], [6.681, 8.246, 22.926], [6.701, 8.027, 20.888], [10.182, 6.996, 24.514], [4.932, 5.844, 24.932], [2.936, 6.339, 20.11], [10.182, 2.999, 22.929], [8.372, 1.599, 21.117], [3.182, 6.99, 24.505], [3.182, 8.243, 22.921], [10.183, 1.742, 24.51], [6.683, 0.274, 23.118], [6.682, 1.74, 24.514], [3.081, 2.709, 20.726], [1.297, 1.443, 20.89], [8.433, 0.592, 24.936], [1.431, 9.657, 23.408], [3.182, 1.74, 24.514], [10.06, 8.219, 20.676], [5.034, 4.197, 21.221], [8.431, 8.287, 24.882], [3.328, 8.113, 20.877], [4.931, 8.285, 24.879], [8.434, 3.034, 24.884], [4.931, 4.402, 23.411], [6.682, 5.521, 23.12], [8.432, 4.409, 23.414], [4.892, 1.694, 21.029], [4.977, 9.477, 21.303], [0.676, 3.393, 18.989], [1.434, 8.286, 24.88], [4.933, 9.656, 23.408], [6.597, 1.398, 19.23], [8.242, 0.211, 19.548], [1.434, 5.844, 24.938], [10.147, 10.061, 19.612], [6.676, 2.995, 22.933], [5.012, 6.937, 21.119], [9.445, 0.619, 12.843], [5.026, 7.498, 12.909], [10.43, 6.446, 14.028], [9.297, 0.942, 15.348], [7.142, 0.643, 15.795], [7.03, 5.386, 16.476], [9.968, 2.564, 13.164], [9.13, 4.728, 18.126], [3.189, 4.116, 16.422], [1.578, 10.334, 17.369], [7.387, 7.942, 17.469], [8.069, 9.973, 17.339], [0.921, 7.912, 17.111], [4.049, 6.414, 15.12], [2.566, 2.2, 16.435], [8.505, 5.846, 14.796], [9.01, 7.693, 18.858], [3.277, 0.276, 16.128], [9.814, 3.063, 17.253], [6.361, 4.068, 18.847], [1.384, 5.919, 17.455], [5.174, 3.481, 16.46], [5.502, 8.363, 16.222], [3.447, 9.294, 19.299]]}, "structure_after_r2SCAN": {"cell_angstrom": [10.5, 10.5, 30.0], "elements": "O O Si O Si Si Si O O O O Si O O O O O O O Si O Si O Si O Si Si O O Si O Si O O O O O Si O O Si O Si Si O O Si O O O O Si Si O O O Si O Si O O O O O O O O Si O Si Si O Hf O O Hf O Hf O O Hf O Hf O O O O O Hf Hf O O Hf O O O O Hf O O Hf O O O O O O O Hf Hf O O O O Hf O Hf O Hf Hf O O Hf Hf Hf O O Hf O O Hf O Hf O O O O Hf O Hf O O O O O O O O Po O Po O Po O Po O Po O O Po O Po Po O O O O O", "tags": "011100011011011010010101011011011011110001000101111110110001100010011101221111111222212112211211212112111122122121222221122211212222211122112121111111111111111111111111", "positions_angstrom": [[1.367, 3.552, 9.088], [10.252, 2.724, 11.092], [6.752, 5.071, 9.67], [5.621, 2.099, 11.819], [2.68, 0.043, 7.293], [1.785, 3.06, 7.592], [7.221, 2.867, 5.977], [4.029, 8.167, 10.724], [9.064, 9.382, 11.009], [1.906, 1.447, 7.525], [3.856, 2.947, 13.356], [4.363, 7.379, 16.415], [5.672, 4.278, 8.68], [8.394, 6.983, 21.305], [6.54, 8.951, 11.304], [3.459, 10.0, 8.639], [2.994, 8.292, 16.529], [0.466, 3.497, 6.667], [2.461, 7.602, 8.619], [6.578, 4.004, 17.082], [6.526, 1.433, 5.576], [2.825, 4.144, 13.091], [8.234, 2.994, 7.329], [7.623, 9.964, 10.594], [9.153, 5.465, 6.599], [5.502, 7.695, 11.319], [9.407, 10.227, 14.203], [6.089, 9.77, 6.81], [7.936, 2.824, 12.857], [3.753, 6.854, 13.526], [8.081, 5.749, 8.918], [0.149, 9.138, 10.952], [1.285, 10.006, 11.689], [5.876, 3.805, 6.19], [1.454, 1.563, 13.317], [2.221, 1.723, 10.74], [6.091, 6.303, 10.606], [2.149, 0.791, 12.082], [10.291, 7.312, 7.912], [7.688, 7.738, 7.387], [4.943, 3.433, 7.501], [1.144, 8.217, 18.924], [8.811, 6.591, 7.72], [9.366, 3.856, 6.447], [3.839, 0.305, 6.145], [7.648, 2.782, 16.732], [5.399, 0.698, 6.542], [3.668, 0.438, 12.526], [1.799, 4.027, 11.829], [2.352, 7.712, 13.565], [0.107, 9.1, 14.18], [1.284, 3.037, 10.624], [7.152, 2.469, 11.48], [5.242, 8.067, 8.6], [2.168, 4.375, 14.564], [7.253, 3.834, 10.593], [3.756, 8.474, 9.171], [8.5, 3.417, 5.057], [6.584, 8.789, 7.977], [3.157, 1.318, 19.212], [9.054, 7.299, 16.184], [1.533, 9.385, 6.997], [3.312, 3.668, 7.29], [7.314, 9.8, 9.026], [7.912, 9.616, 14.474], [0.505, 9.265, 9.389], [5.182, 1.82, 7.732], [0.714, 7.751, 13.372], [7.639, 1.061, 10.822], [4.704, 1.602, 13.036], [1.046, 8.33, 8.175], [0.335, 7.744, 11.786], [8.446, 9.693, 23.343], [4.948, 0.629, 24.87], [4.504, 6.309, 17.62], [1.656, 10.398, 19.366], [1.512, 9.154, 21.186], [4.846, 5.528, 19.563], [6.553, 9.289, 19.198], [9.262, 1.932, 18.826], [10.192, 2.622, 20.698], [10.194, 5.561, 23.062], [1.442, 4.442, 23.347], [3.196, 0.305, 23.058], [3.194, 5.553, 23.052], [8.425, 4.149, 21.006], [10.196, 0.31, 23.05], [6.726, 6.537, 19.308], [1.476, 5.228, 19.364], [6.696, 7.029, 24.444], [1.444, 0.627, 24.871], [3.618, 5.494, 12.692], [4.92, 0.272, 19.451], [1.442, 3.07, 24.821], [3.332, 4.072, 19.081], [8.342, 9.47, 21.167], [4.941, 3.071, 24.825], [8.568, 5.716, 19.726], [3.194, 3.027, 22.865], [5.402, 1.049, 14.375], [6.661, 2.788, 20.676], [8.443, 5.881, 24.877], [9.549, 4.256, 15.238], [1.471, 4.091, 21.194], [10.518, 6.228, 20.242], [4.824, 0.431, 17.291], [10.195, 8.284, 22.864], [6.695, 8.282, 22.86], [6.727, 8.038, 20.836], [10.196, 7.031, 24.449], [4.945, 5.88, 24.866], [2.957, 6.403, 19.979], [10.196, 3.034, 22.863], [8.386, 1.608, 21.062], [3.196, 7.026, 24.44], [3.195, 8.279, 22.856], [10.197, 1.778, 24.445], [6.697, 0.31, 23.053], [6.696, 1.776, 24.448], [3.102, 2.726, 20.672], [1.312, 1.47, 20.836], [8.446, 0.628, 24.871], [1.445, 9.693, 23.342], [3.196, 1.776, 24.449], [10.072, 8.256, 20.627], [5.052, 4.216, 21.141], [8.445, 8.323, 24.817], [3.366, 8.141, 20.827], [4.944, 8.321, 24.814], [8.447, 3.069, 24.819], [4.945, 4.438, 23.346], [6.696, 5.557, 23.055], [8.446, 4.445, 23.349], [4.905, 1.711, 20.965], [4.991, 9.497, 21.23], [0.674, 3.412, 18.926], [1.448, 8.321, 24.815], [4.947, 9.692, 23.342], [6.611, 1.409, 19.176], [8.253, 0.214, 19.466], [1.447, 5.88, 24.872], [10.164, 10.111, 19.573], [6.69, 3.031, 22.868], [5.032, 6.947, 21.049], [9.5, 0.594, 12.842], [5.089, 7.523, 12.893], [10.522, 6.485, 14.067], [9.334, 0.979, 15.329], [7.156, 0.652, 15.752], [7.065, 5.404, 16.389], [10.008, 2.533, 13.146], [9.133, 4.756, 18.066], [3.243, 4.192, 16.38], [1.595, 10.409, 17.292], [7.398, 7.963, 17.459], [8.079, 10.002, 17.312], [0.98, 7.85, 16.995], [4.108, 6.444, 15.078], [2.554, 2.3, 16.407], [8.589, 5.9, 14.803], [8.965, 7.758, 18.878], [3.212, 0.373, 16.123], [9.82, 3.086, 17.222], [6.332, 4.071, 18.735], [1.401, 5.886, 17.387], [5.184, 3.526, 16.335], [5.583, 8.39, 16.183], [3.446, 9.31, 19.232]]}, "run_times": ["melt and quench of 2 cells with the learned potential PET-MAD, 64 runs (168 atoms): 2,073 to 5,626 s each on 4 vCPUs (AMD EPYC, Intel Xeon).", "r²SCAN relaxation, 128 runs (168 atoms): 518 to 2,267 s each on 16 vCPUs (AMD EPYC, Intel Xeon).", "HSE06 single point, 4 runs (168 atoms): 678 to 897 s each on 16 vCPUs (AMD EPYC)."]}